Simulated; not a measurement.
{"formula": "AuInCrTe3", "space_group": "Cmcm", "property": "relaxed structure and formation energy", "method": {"name": "r²SCAN+rVV10", "program": "dft"}, "notes": ["The values with spin–orbit coupling rest on a further run, with no atom moved and the spins started along c. All the others leave it out.", "The hull is built from a list of measured and predicted phases of these elements, in the same method. Most of those were relaxed by a learned potential and then loosely by DFT, which in a few left the potential's cell as it was.", "In our tests the cohesive energies of 22 transition metals missed by 0.4 eV per atom on average, and a compound carries its elements' errors in proportion.", "The states at the Fermi level are averaged over about 0.1 eV.", "A label such as Te1 counts that element's sites, in the structure's order.", "Our list of phases has no other structure of this formula, so none was compared.", "r²SCAN+rVV10 can give a metal moments that are too large, or that the real one lacks, and can choose the wrong order."], "values": {"formation_energy_eV_per_atom": -0.285, "energy_above_hull_meV_per_atom": 79, "cohesive_energy_eV_per_atom": 3.24, "band_gap_eV": 0.0, "states_at_fermi_level_per_eV_per_atom": 0.37, "unenhanced_sommerfeld_coefficient_mJ_per_K2_per_mol_of_atoms": 0.87, "density_g_per_cm3": 7.92, "volume_Å3_per_atom": 26.09, "magnetic_order": "antiferromagnetic", "kind_of_order_is_decided_in_this_method": true, "net_moment_μB_per_formula_unit": 0.0, "formation_energy_with_spin_orbit_eV_per_atom": -0.281, "band_gap_with_spin_orbit_eV": 0.0, "states_at_fermi_level_with_spin_orbit_per_eV_per_atom": 0.36, "dimensions_of_bonding": 3, "is_polar": false, "nearest_neighbours_Å": {"Au–Te": 2.63, "Cr–Te": 2.74, "Au–In": 2.81}, "neighbours": {"Au": "4 Te (2 at 2.63 and 2 at 3.35 Å) and 2 In at 2.81 Å [AuTe₄, all to one side, with angles of 75, 85 and 167°]", "In": "2 Au at 2.81 Å and 4 Te (2 at 3.03 and 2 at 3.16 Å) [InTe₄, all to one side, with angles of 77, 84 and 144°]", "Cr": "6 Te (4 at 2.74 and 2 at 2.86 Å) [CrTe₆ octahedron, angles 84 to 96°]", "Te1": "2 Cr at 2.86 Å, 2 In at 3.03 Å and 2 Au at 3.35 Å", "Te2": "1 Au at 2.63 Å, 2 Cr at 2.74 Å and 1 In at 3.16 Å"}, "lowest_mixture_of_other_formulas": [{"formula": "Cr2Te3", "space_group": "P-31c", "share_of_atoms": 0.417, "formation_energy_eV_per_atom": -0.454, "structure_is_from": "the Materials Project"}, {"formula": "In2Te3", "space_group": "Cc", "share_of_atoms": 0.417, "formation_energy_eV_per_atom": -0.42, "structure_is_from": "our own calculations"}, {"formula": "Au", "share_of_atoms": 0.167}], "energy_above_that_mixture_meV_per_atom": 79}, "structure": {"cell": {"a": 4.074, "b": 13.683, "c": 11.232}, "sites": [["Au", "4c", 0, 0.3453, 0.25], ["In", "4c", 0, 0.7038, 0.25], ["Cr", "4a", 0, 0, 0], ["Te", "4c", 0, 0.0394, 0.25], ["Te", "8f", 0, 0.3667, 0.0174]], "relaxed_in": "r²SCAN+rVV10", "before_relaxation": {"source": "a calculated one from the Open Quantum Materials Database", "space_group": "Cmcm", "cell": {"a": 4, "b": 14.201, "c": 11.239}, "sites": [["Au", "4c", 0, 0.3584, 0.25], ["In", "4c", 0, 0.7132, 0.25], ["Cr", "4a", 0, 0, 0], ["Te", "4c", 0, 0.0306, 0.25], ["Te", "8f", 0, 0.3694, 0.0116]]}}, "notes_on_the_results": {"notes": ["DFT reaches this structure both by itself and after a learned potential has taken the relaxation's first steps. No distortion of lower symmetry was looked for, except any that an order of spins or orbitals brings, so the crystal may be unstable against one.", "Through its 4 Te, Au shares edges with 1 In and 4 Cr, and corners with 2 Au (Au–Te–Au 75°) and 4 In. Through its 4 Te, In shares edges with 1 Au and 4 Cr, and corners with 4 Au and 2 In (In–Te–In 84°). Through its 6 Te, Cr shares edges with 4 Au, 4 In and 2 Cr, and corners with 2 Cr (Cr–Te–Cr 158°).", "The formation energy is relative to fcc Au, fcc In, antiferromagnetic bcc Cr and trigonal Te."], "on_the_method": {"known_error": "On compounds with a large volume per atom in our tests, it missed measured formation enthalpies by 0.06 eV per atom and volumes by 1.7% on average. Its competing phases and elements may have used any of our builds. Put on one zero, their energies agreed within 0.13 meV per atom in nine of ten, but about one magnetic run in fifty ended in another state."}}, "run_times": {"relaxation_and_ground_state": ["The learned potential PET-OMat, first guess at the structure, which DFT may not use (12 atoms): 12 s on 4 vCPUs (AMD EPYC).", "r²SCAN+rVV10 single point, 2 runs (12 atoms, 40 k-points, spin-polarised): 35 to 38 s each on 4 vCPUs (Intel Xeon).", "r²SCAN+rVV10 single point, 14 runs (spin-polarised): from 9 s (12 atoms, 180 k-points, light settings) to 2.6 min (48 atoms, 40 k-points, light settings) on 16 vCPUs, summing to 11 min.", "r²SCAN+rVV10 relaxation, 3 runs (spin-polarised): from 25 s (12 atoms, 81 k-points, 7 steps) to 2.0 min (24 atoms, 144 k-points, 6 steps) on 16 vCPUs (Intel Xeon), summing to 3.5 min.", "r²SCAN+rVV10 single point with band energies (24 atoms, 144 k-points, bands at 99 k-points, spin-polarised): 2.5 min on 16 vCPUs (Intel Xeon).", "r²SCAN+rVV10 single point with density of states (24 atoms, 63 k-points, 504-point k-mesh for the density of states, spin-polarised): 85 s on 16 vCPUs (Intel Xeon).", "r²SCAN+rVV10+SOC single point with density of states (24 atoms, 63 k-points, 504-point k-mesh for the density of states): 6.2 min on 16 vCPUs (Intel Xeon).", "Together these used 6.6 vCPU-hours."]}}